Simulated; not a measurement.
{"formula": "MnGeO", "space_group": "Imm2", "property": "relaxed structure and formation energy", "method": {"name": "r²SCAN", "program": "dft", "known_error": "On oxides and halides in our tests, it missed measured formation enthalpies by 0.07 eV per atom and volumes by 1% on average. Its competing phases and elements may have used any of our builds. Put on one zero, their energies agreed within 0.13 meV per atom in nine of ten, but about one magnetic run in fifty ended in another state."}, "notes": ["A learned potential took the relaxation's first steps, and DFT finished it. No distortion of lower symmetry was looked for, except any that an order of spins or orbitals brings, so the crystal may be unstable against one.", "The hull is built from a list of measured and predicted phases of these elements, in the same method. Most of those were relaxed by a learned potential and then loosely by DFT, which in a few left the potential's cell as it was.", "In our tests the cohesive energies of 22 transition metals missed by 0.4 eV per atom on average, and a compound carries its elements' errors in proportion.", "The states at the Fermi level are averaged over about 0.1 eV.", "A label such as Mn1 counts that element's sites, in the structure's order.", "Our list of phases has no other structure of this formula, so none was compared.", "Without a U, r²SCAN can turn an insulating oxide or halide with moments into a metal.", "r²SCAN can give a metal moments that are too large, or that the real one lacks, and can choose the wrong order.", "r²SCAN's large moments on Mn made several metals' volumes over 5% too large in our tests."], "caution": "Some of these results are doubtful; see the notes after them.", "values": {"formation_energy_eV_per_atom": -0.992, "energy_above_hull_meV_per_atom": 281, "cohesive_energy_eV_per_atom": 4.31, "band_gap_eV": 0.0, "states_at_fermi_level_per_eV_per_atom": 0.23, "unenhanced_sommerfeld_coefficient_mJ_per_K2_per_mol_of_atoms": 0.53, "density_g_per_cm3": 5.58, "volume_Å3_per_atom": 14.24, "magnetic_order": "antiferromagnetic", "kind_of_order_is_decided_in_this_method": true, "net_moment_μB_per_formula_unit": 0.0, "dimensions_of_bonding": 3, "is_polar": true, "nearest_neighbours_Å": {"Ge–O": 2.01, "Mn–O": 2.04, "Ge–Ge": 2.7}, "neighbours": {"Mn1": "4 O (2 at 2.04 and 2 at 2.05 Å), 4 Ge (2 at 2.88 and 2 at 2.98 Å) and 4 Mn at 3.04 Å", "Mn2": "4 O (2 at 2.08 and 2 at 2.25 Å), 2 Ge at 2.79 Å and 4 Mn at 3.04 Å", "Ge1": "1 O at 2.01 Å, 4 Ge at 2.70 Å and 2 Mn at 2.88 Å", "Ge2": "4 Ge at 2.70 Å and 4 Mn (2 at 2.79 and 2 at 2.98 Å)", "O1": "1 Ge at 2.01 Å and 4 Mn (2 at 2.05 and 2 at 2.25 Å) [distorted OGeMn₄ trigonal bipyramid]", "O2": "4 Mn (2 at 2.04 and 2 at 2.08 Å)"}, "lowest_mixture_of_other_formulas": [{"formula": "MnO", "space_group": "I-4m2", "share_of_atoms": 0.667, "formation_energy_eV_per_atom": -1.911, "structure_is_from": "our own calculations"}, {"formula": "Ge", "share_of_atoms": 0.333}], "energy_above_that_mixture_meV_per_atom": 281}, "structure": {"cell": {"a": 3.402, "b": 4.097, "c": 12.266}, "sites": [["Mn", "2a", 0, 0, 0], ["Mn", "2a", 0, 0, 0.3804], ["Ge", "2b", 0, 0.5, 0.1645], ["Ge", "2b", 0, 0.5, 0.6997], ["O", "2b", 0, 0.5, 0.0008], ["O", "2b", 0, 0.5, 0.4076]], "relaxed_in": "r²SCAN", "before_relaxation": {"source": "a calculated one from the Alexandria database", "space_group": "Imm2", "cell": {"a": 3.477, "b": 4.238, "c": 12.388}, "sites": [["Mn", "2a", 0, 0, 0], ["Mn", "2a", 0, 0, 0.3857], ["Ge", "2b", 0, 0.5, 0.1682], ["Ge", "2b", 0, 0.5, 0.6974], ["O", "2b", 0, 0.5, 0.0021], ["O", "2b", 0, 0.5, 0.403]]}}, "notes_on_the_results": {"notes": ["Through its 4 O, each Mn shares edges with 4 Mn, and corners with 4 Mn (Mn–O–Mn 98 to 179°). That count leaves out Ge.", "The formation energy is relative to antiferromagnetic δ-Mn (lower in r²SCAN than its usual form), diamond Ge and O₂ molecules.", "The MnO in the mixture lies 37 meV per atom below its usual form, which is in space group Fm-3m (COD 9006658).", "The relaxed crystal is itself among the listed phases, one from Alexandria.", "In its magnetic order, a distortion strains the crystal by up to 1.0% and shifts atoms by up to 0.06 Å, which is averaged out in the structure that is given.", "Its electrons could fill whole bands, but these overlap the next by at least 0.92 eV."]}, "run_times": {"relaxation_and_ground_state": ["The learned potential PET-OMat, first guess at the structure, which DFT may not use (6 atoms): 8 s on 4 vCPUs (Intel Xeon).", "r²SCAN single point, 9 runs (spin-polarised): from 13 s (6 atoms, 392 k-points, light settings) to 33 s (6 atoms, 960 k-points) on 4 vCPUs (AMD EPYC), summing to 2.8 min.", "r²SCAN single point, 8 runs (12 atoms, spin-polarised): from 9 s (200 k-points, light settings) to 22 s (576 k-points) on 16 vCPUs (AMD EPYC), summing to 1.7 min.", "r²SCAN relaxation, 6 runs (spin-polarised): from 11 s (6 atoms, 405 k-points, 7 steps) to 62 s (12 atoms, 225 k-points, 11 steps) on 16 vCPUs (AMD EPYC), summing to 3.2 min.", "r²SCAN single point with band energies (12 atoms, 576 k-points, bands at 369 k-points, spin-polarised): 50 s on 16 vCPUs (AMD EPYC).", "Together these used 1.7 vCPU-hours."]}}